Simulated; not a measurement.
{"material": "amorphous Si₂₅Sb₇Te₆₈", "nominal_atomic_percent": {"Sb": 7.0, "Si": 25.0, "Te": 68.0}, "how_its_cells_were_made": "A learned potential (a NEP) cooled 6 melts of about 100 atoms (starting temperature 1200 K) at 0.7 K/ps, under 0.3 GPa, and another, PET-MAD, annealed them. VASP, in r²SCAN+rVV10 without spin, then relaxed each glass's atoms and volume at 0 K. The melts were cooled under a load, which was chosen to bring six trial glasses near their measured densities. So fast a quench leaves more disorder than a real glass has, and the composition may really crystallise or unmix.", "cells": 6, "density": {"method": "The volume that VASP's r²SCAN+rVV10 gave after the learned potential's quench.", "known_error": "It was about 4% under the measured density in 32 chalcogenide glasses and films.", "g_per_cm3": 4.72}, "thermal_conductivity": {"method": "Calculated by the harmonic theory of Allen and Feldman, in r²SCAN+rVV10 without spin, by our plane-wave PAW DFT code. That relaxed each cell's atoms again at its volume, to 0.003 eV/Å, and found its force constants by perturbation theory, at 300 eV and Γ. They were interpolated to 4×4×4 wavevectors, with the long-ranged forces of the Born charges. Those forces are left out in cells 1 and 3, where the filled and empty levels at that k-point, which may be a defect's, lie within 0.5 eV, and the levels there are smeared by 0.05 eV. A mode's diffusivity sums its couplings to the others by the heat flux, and we gave that sum's delta function a Gaussian's standard deviation of 0.31 to 0.32 meV, which is four spacings of the lower half of the modes. The modes have Bose–Einstein statistics, and the structure is frozen at every temperature. Anharmonicity, the long free paths of sound waves, any electrons' heat and a film's interfaces are left out.", "known_error": "It usually reads low, and it failed its check on changes. For about 35 chalcogenide glasses and films at room temperature, it gave a median of about 0.75 of the measured value, and 0.6 to 1.15 for eight in ten. Most bulk selenides read about 0.7, as did Ge₂Sb₂Te₅, the best-measured film, while one laboratory's films and two Te-rich glasses mostly read high. It followed the changes among bulk Ge–Ga–Se glasses, but among like tellurides it did worse than assuming none. Other temperatures are unchecked, and many such glasses soften or crystallise below 600 K.", "numerical_tests": "In tests on about ten chalcogenide cells, another k-point moved the value at 300 K by up to 4%, and the recommended 500 eV by about 1% at most. Leaving out the Born charges' forces lowered it by 2 to 6%. VASP's force constants, with our own sum, gave 7% more in one cell. Twice the atoms moved GeSe₂'s by −1 ± 3%.", "at_300_k_w_per_m_k": 0.115, "its_standard_error_over_the_cells": 0.003, "by_cell_at_300_k_w_per_m_k": {"1": 0.113, "2": 0.111, "3": 0.122, "4": 0.117, "5": 0.122, "6": 0.103}, "thermal_diffusivity_at_300_k_mm2_per_s": 0.106, "by_temperature_w_per_m_k": {"100 K": 0.105, "150 K": 0.11, "200 K": 0.113, "250 K": 0.114, "300 K": 0.115, "400 K": 0.115, "500 K": 0.116, "600 K": 0.116}, "notes_on_the_results": {"cautions": ["Cell 3: It had an imaginary mode of 3.8 cm⁻¹ at Γ, and was pushed along that and relaxed again."]}}, "minimum_thermal_conductivity": {"method": "Cahill and Pohl's formula, for comparison, with the speeds of sound from Voigt's averages of VASP's r²SCAN+rVV10 elastic constants. For those a learned potential proposed how the ions follow a strain.", "known_error": "It reads high. For about 35 chalcogenides, the value at 300 K was a median 1.3 times the measured one, and 1.1 to 2.1 for eight in ten. Such cells' Young's moduli average about 14% under the measured ones, so the speeds are probably a little low.", "longitudinal_and_transverse_speeds_km_per_s": [2.16, 1.18], "at_300_k_w_per_m_k": 0.23, "at_high_temperature_w_per_m_k": 0.23}, "thermodynamics": {"method": "Our harmonic sums over the same r²SCAN+rVV10 modes of our DFT code, at constant volume.", "known_error": "They weren't checked against measurements. They leave out anharmonicity, expansion, the glass transition and the configurational entropy.", "heat_capacity_j_per_g_k": {"100 K": 0.171, "150 K": 0.198, "200 K": 0.214, "250 K": 0.223, "300 K": 0.229, "400 K": 0.235, "500 K": 0.238, "600 K": 0.24}, "vibrational_entropy_at_300_k_j_per_k_and_mole_of_atoms": 43.5, "zero_point_energy_mev_per_atom": 27.4}, "vibrations": {"method": "Our sums over the same harmonic r²SCAN+rVV10 modes and Allen–Feldman diffusivities of our DFT code, with the cells pooled. A participation ratio is 1 where all atoms share a mode's energy equally.", "known_error": "They weren't checked against measurements. In four cells of various glasses, VASP's wavenumbers agreed within about 5 cm⁻¹ (root mean square). So small a cell describes the lowest band poorly, and overstates a localised mode's participation ratio.", "columns": ["per cent of the modes", "their mean diffusivity in mm²/s", "per cent of the conductivity at 300 K", "their mean participation ratio at Γ", "per cent of the infrared intensity at Γ, by the Born charges of cells 2, 4, 5 and 6"], "by_wavenumber_per_cm": {"0 to 50": [21.1, 0.259, 54.8, 0.39, 2.8], "50 to 100": [31.3, 0.114, 35.6, 0.36, 7.3], "100 to 150": [15.4, 0.03, 4.5, 0.17, 13.0], "150 to 200": [7.2, 0.012, 0.8, 0.08, 4.8], "200 to 250": [1.8, 0.003, 0.0, 0.05, 2.8], "250 to 300": [2.2, 0.009, 0.2, 0.03, 9.0], "300 to 350": [9.2, 0.03, 2.2, 0.08, 35.9], "350 to 400": [9.7, 0.025, 1.9, 0.07, 22.2], "400 to 450": [1.1, 0.002, 0.0, 0.03, 1.6], "450 to 500": [1.1, 0.001, 0.0, 0.02, 0.4]}}, "dielectric_response": {"method": "Perturbation theory in r²SCAN+rVV10 by our DFT code, on one shifted k-point, with the ions' part from the harmonic modes at Γ. One soft mode can dominate that part in a cell, so these are medians over cells 2, 4, 5 and 6.", "known_error": "These weren't checked against measurements, and defect levels in a quenched cell's gap can inflate them. In 99 chalcogenide cells the electronic constant was a median 6% above that of a method in VASP, and the static one 9%. In cells 4, 5 and 6, the program warned that the k-points may be too few for this response.", "electronic_dielectric_constant": 9.97, "static_dielectric_constant": 14.8, "mean_born_charges_e": {"Sb": 2.58, "Si": 1.85, "Te": -0.96}}, "run_times": ["r²SCAN+rVV10 relaxation, perturbation theory and Allen–Feldman sums in our DFT code, 2 runs (98 atoms): 945 to 1,985 s each on 16 vCPUs (AMD EPYC).", "r²SCAN+rVV10 relaxation, perturbation theory with a field and Allen–Feldman sums in our DFT code, 4 runs (98 to 102 atoms): 2,558 to 4,149 s each on 16 vCPUs (AMD EPYC)."]}